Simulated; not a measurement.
{"formula": "SrWN3", "space_group": "P1", "property": "lattice thermal conductivity", "of": {"temperature_K": 300}, "method": {"name": "the phonons' Boltzmann equation with three-phonon, four-phonon and isotope scattering, and wave-like tunnelling between branches, on forces from r²SCAN", "program": "Our DFT code, phono3py 4.13 and FourPhonon 1.3, with our own scripts for the force constants", "known_error": "In our test of r²SCAN near 300 K on 44 crystals that are bonded in three dimensions, it lay typically 13% above single crystals' measured values and 50% above polycrystals', and one in ten was off by a factor of 2."}, "notes": ["The crystal is taken as perfectly ordered, and any mixing of its elements on one kind of site, as in a solid solution, would usually lower the conductivity, and greatly if their masses differ widely.", "The conductivity is a mean over directions, for the perfect lattice as it is at 0 K, whether or not that survives to this temperature.", "The force constants were fitted to the forces in 296 randomly displaced supercells, with Born charges found by perturbation theory in our DFT code with r²SCAN.", "The strongest bonds set the cubic forces' share, which says little of a loosely held atom.", "The carriers' medians are weighted by the heat that each mode carries, and that of the free path needn't be the product of the other two. These medians follow whichever modes still carry the heat, so more scattering can raise them.", "The carriers' speed along a direction is only its part that way, and the figures that name no direction are of the mean.", "Branches are counted from the lowest at each wavevector.", "The phonons' mesh has 945 wavevectors, and a listed mode's share of the heat is that of all its equivalent wavevectors together. The modes nearest Γ also stand for the longer waves that the mesh misses, so their shares, and those of the lowest frequencies, depend on the mesh.", "Tunnelling between branches is in the conductivity, and is left out of the shares of the heat and of the medians.", "An element's sites are numbered in the order in which the structure lists them.", "Wavevectors q are in the reciprocal axes of the conventional cell.", "The values leave out spin–orbit coupling.", "The remaining notes are on the crystal's structure and ground state.", "The gap in r²SCAN is typically 20 to 30% too narrow, by our tests."], "structure": {"cell": {"a": 3.666, "b": 6.343, "c": 6.63, "alpha": 110.07, "beta": 96.37, "gamma": 91.06}, "sites": [["Sr", "1a", 0, 0, 0], ["Sr", "1a", 0.063, 0.531, 0.4702], ["W", "1a", 0.4754, 0.5088, 0.9824], ["W", "1a", 0.5509, 0.0313, 0.477], ["N", "1a", 0.068, 0.101, 0.4238], ["N", "1a", 0.5142, 0.3341, 0.1436], ["N", "1a", 0.5217, 0.8064, 0.1672], ["N", "1a", 0.5648, 0.8615, 0.6422], ["N", "1a", 0.6461, 0.3712, 0.6832], ["N", "1a", 0.9494, 0.4867, 0.8472]], "relaxed_in": "r²SCAN", "starting_structure": "a calculated one from the Materials Project"}, "values": {"conductivity_W_per_m_K": 6.9, "conductivity_by_axis_W_per_m_K": {"a": 9.4, "b": 5.3, "c": 5.2}, "principal_conductivities_W_per_m_K": [4.4, 6.7, 9.7], "isotopically_pure_conductivity_W_per_m_K": 7.0, "conductivity_in_100_nm_grains_W_per_m_K": 4.7, "conductivity_by_axis_within_one_100_nm_grain_W_per_m_K": {"a": 6.7, "b": 3.5, "c": 3.3}, "frequency_below_which_heat_is_carried_in_100_nm_grains_cm-1": {"50%": 82, "90%": 160}, "percent_of_heat_by_the_lowest_three_branches_in_100_nm_grains": 60, "lattice_thermal_diffusivity_mm2_per_s": 3.2, "isochoric_heat_capacity_MJ_per_m3_K": 2.15, "heat_carriers": {"median_free_path_nm": 33, "median_speed_km_per_s": 2.6, "median_lifetime_ps": 12, "percent_of_heat_capacity_that_carries_half_the_heat": 1.5}, "heat_carriers_along_the_best_direction": {"median_speed_km_per_s": 1.9, "median_lifetime_ps": 9.5, "percent_of_heat_capacity_that_carries_half_the_heat": 1.4}, "heat_carriers_along_the_worst_direction": {"median_speed_km_per_s": 1.9, "median_lifetime_ps": 14, "percent_of_heat_capacity_that_carries_half_the_heat": 0.63}, "frequency_below_which_heat_is_carried_cm-1": {"50%": 64, "90%": 143}, "percent_of_heat_by_frequency_cm-1": {"0 to 20": 3, "20 to 40": 24, "40 to 60": 20, "60 to 80": 16, "80 to 100": 10, "100 to 120": 9, "120 to 140": 7, "140 to 160": 4, "160 to 180": 2, "over 180": 5}, "percent_of_heat_by_branch": {"1": 21, "2": 26, "3": 25, "4": 5, "5": 3, "6": 4, "7 to 30": 16}, "modes_that_carry_the_most_heat": [{"branch": 3, "at": "q = (1/15, 0, 0)", "equivalent_wavevectors": 2, "frequency_cm-1": 37, "speed_km_per_s": 5.9, "lifetime_ps": 71, "percent_of_heat": 3.8}, {"branch": 3, "at": "q = (0, 1/9, 0)", "equivalent_wavevectors": 2, "frequency_cm-1": 34, "speed_km_per_s": 5.6, "lifetime_ps": 44, "percent_of_heat": 2.1}, {"branch": 3, "at": "q = (0, 1/9, −1/7)", "equivalent_wavevectors": 2, "frequency_cm-1": 35, "speed_km_per_s": 4.3, "lifetime_ps": 49, "percent_of_heat": 1.7}, {"branch": 3, "at": "q = (0, 0, 1/7)", "equivalent_wavevectors": 2, "frequency_cm-1": 44, "speed_km_per_s": 5.7, "lifetime_ps": 28, "percent_of_heat": 1.6}, {"branch": 1, "at": "q = (0, 1/9, 0)", "equivalent_wavevectors": 2, "frequency_cm-1": 15, "speed_km_per_s": 3.0, "lifetime_ps": 110, "percent_of_heat": 1.5}, {"branch": 2, "at": "q = (1/15, 0, 0)", "equivalent_wavevectors": 2, "frequency_cm-1": 21, "speed_km_per_s": 3.1, "lifetime_ps": 82, "percent_of_heat": 1.2}, {"branch": 2, "at": "q = (0, 0, 1/7)", "equivalent_wavevectors": 2, "frequency_cm-1": 24, "speed_km_per_s": 3.1, "lifetime_ps": 68, "percent_of_heat": 1.2}, {"branch": 3, "at": "q = (1/15, 0, −1/7)", "equivalent_wavevectors": 2, "frequency_cm-1": 47, "speed_km_per_s": 4.8, "lifetime_ps": 27, "percent_of_heat": 1.0}], "heat_capacity_weighted_anharmonic_linewidth_percent_of_frequency": 1.4, "cubic_forces_at_classical_thermal_displacements_percent_of_harmonic": 14, "four_phonon_percent_of_heat_carrying_phonons_scattering": 8, "tunnelling_percent_of_conductivity": 2}, "ground_state": {"method": "r²SCAN", "program": "our DFT code", "energy_above_hull_meV_per_atom": 51, "magnetic_order": "none"}, "notes_on_the_results": {"notes": ["The direction of the lowest principal value lies 34° from c.", "The conductivity would be 9% higher without four-phonon scattering, and 3% lower in the relaxation-time approximation.", "Our own correction for the longest sound waves, which phono3py's mesh samples poorly, gives 11% of the conductivity.", "The grains' walls are taken to scatter every phonon. The conductivity in grains includes 0.15 W/(m K) of tunnelling, which was calculated again with the walls' scattering added to the modes' widths. The values by axis within one grain include tunnelling.", "By the fitted force constants, the lowest optical mode at Γ is 78 cm⁻¹, with 59% of its kinetic energy on Sr (37% on Sr1 and 21% on Sr2), 24% on W (21% on W2) and 17% on N; and the lowest mode of the waves that double the cell, at q = (0, 0, 1/2), is 46 cm⁻¹, with 50% of its kinetic energy on W (27% on W2 and 23% on W1), 36% on Sr (30% on Sr1) and 14% on N. A mode can be low because its atoms are heavy, so these shares needn't show which atom is held most loosely.", "A separate calculation of its harmonic spectrum, by frozen waves, found no imaginary mode at its own wavevectors.", "The remaining notes are on the crystal's structure and ground state.", "An estimate puts this formula's other structure higher. It rests on a stored DFT result in VASP's r²SCAN+rVV10, shifted by a fit to the scale of our DFT code's r²SCAN. Only the shift depends on a structure that a learned potential relaxed."]}, "run_times": {"this_property": ["Drawing of randomly displaced supercells: 4 s on 4 vCPUs (AMD EPYC).", "Our DFT code, r²SCAN single point, 154 runs: from 6 s (50 atoms, 10 k-points) to 22 s (50 atoms, 32 k-points) on 16 vCPUs (AMD EPYC), summing to 27 min.", "Our DFT code, r²SCAN single point, 146 runs: from 18 s (30 atoms, 15 k-points) to 43 s (40 atoms, 12 k-points) on 4 vCPUs, summing to 71 min.", "Our DFT code, r²SCAN DFPT permittivity and Born charges with their ground state (10 atoms, 112 k-points, further k-points of its own for the field's response): 26 s on 16 vCPUs (AMD EPYC).", "phono3py and FourPhonon, phonon Boltzmann transport with three-phonon scattering and randomly sampled four-phonon processes, after a fit of force constants to given forces (10 atoms, 945 three-phonon q-points): 18 min on 16 vCPUs (AMD EPYC).", "Together these used 17 vCPU-hours."]}}